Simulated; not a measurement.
{"formula": "Cu2ZnSi", "space_group": "R-3m", "property": "optical response and colour of a metal", "method": {"name": "r²SCAN", "program": "dft", "known_error": "In our tests on 21 metals, its reflectance near 633 nm missed the measured one by 4 percentage points in the median, but by 19 to 28 in copper, TiN and AuAl₂, and in an earlier test by 38 in VN."}, "notes": ["The spectrum is that of independent particles, without local fields or spin–orbit coupling. The free electrons' damping isn't calculated, but taken as 0.1 eV. The transitions between bands are smeared by 0.1 eV, and their lifetimes, which would smooth peaks and dips, are left out.", "A reflectance is a flat surface's at normal incidence, and the colour is that of its mirror reflection in daylight. They and ε are means over polarisations. The film is free-standing and has that mean ε, and the sunlight is AM1.5G. The sphere is far smaller than the wavelength, and a value for a range is a mean over photon energy.", "r²SCAN puts the filled d bands of Cu too high, so any transitions from them begin too low, in a true metal by some tenths of an eV.", "The lowest plasmon is taken as the first energy at which ε₁ rises through zero with an ε₂ under 2, or under 5 if that zero is sharp. The strongest peak of energy loss can lie far higher. Over 8 eV ε₁ often grazes zero, so the plasmon can be many eV wide, and another zero could have counted. Its energy hasn't been tested against measurement."], "structure": {"cell": {"a": 2.664, "c": 24.227}, "sites": [["Cu", "6c", 0, 0, 0.247], ["Zn", "3a", 0, 0, 0], ["Si", "3b", 0, 0, 0.5]], "relaxed_in": "r²SCAN", "starting_structure": "a calculated one from the Alexandria database"}, "values": {"unscreened_plasma_energy_of_free_electrons_eV": 6.72, "least_unscreened_plasma_energy_over_polarisations_eV": 6.14, "polarisation_of_plasmon_and_onset": "across c", "lowest_plasmon_eV": 16.6, "interband_onset_eV": null, "reflectance_percent": {"450 nm": 71, "550 nm": 72, "633 nm": 74, "650 nm": 74}, "permittivity_at_633_nm": {"ε1": -24, "ε2": 30}, "interband_ε2": {"0.5 eV": 81, "0.75 eV": 76, "1 eV": 57, "1.25 eV": 35, "1.5 eV": 44, "2 eV": 27, "3 eV": 13, "5 eV": 7.6}, "plasmonic_quality_−ε1/ε2_at_633_nm": 0.81, "colour_CIELAB": {"L*": 88, "a*": 0, "b*": 1, "C*": 1}, "sunlight_absorbed_by_an_opaque_piece_percent": 26, "daylight_through_a_10_nm_film_percent": 15, "width_of_hyperbolic_range_eV": 0.0, "absorption_of_a_small_sphere_in_water_um2_per_um3": {"400 to 700 nm": 9.7, "700 to 1350 nm": 3.1}, "mean_interband_ε2_from_800_to_2500_nm": 57}, "ground_state": {"method": "r²SCAN", "program": "dft", "energy_above_hull_meV_per_atom": 124, "magnetic_order": "none"}, "notes_on_the_results": {"notes": ["The free electrons' plasma energy is 6.72 eV (7.0 across c and 6.1 along c). The plasmon is given for light polarised across c, where the crystal conducts best. With the transitions between bands, the lowest plasmon lies at 16.60 eV, where that polarisation's ε₁ rises through zero and ε₂, with the free electrons' part, is 0.75.", "For light polarised across c, the ε₂ of the transitions between bands is already over 1 at 0.3 eV, the lowest energy that is looked at, so no onset is given. A clear window, in which it stays under 1 just above the plasmon, is looked for only where the plasmon lies under 5 eV.", "At 633 nm, by axis, ε is −34 + 33i across c and −3.7 + 23i along c. Depending on the polarisation, it reflects 81% across c and 59% along c, a contrast of 22 points.", "The absorption of a small sphere of it in water has no strong, clear peak between 0.5 and 5 eV, but rises to 68 μm² per μm³ by 5 eV. The sphere's plasmon needs ε₁ near −3.5 and a small ε₂."]}, "run_times": {"this_property": ["r²SCAN single point with independent-particle optics (4 atoms, 1,352 k-points, 45 bands, k·p interpolation between the k-points): 26 s on 4 vCPUs (AMD EPYC)."]}}